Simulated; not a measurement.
{"formula": "Si3N4", "space_group": "P6_3/m", "property": "a dopant's or impurity's charge states, levels and formation energy", "of": {"defect": "Au on Si's site"}, "series": ["Guests on Si's site in Si3N4 (P6_3/m)", "Au on Si's site in different crystals"], "results": {"r²SCAN": {"method": {"name": "r²SCAN supercell at one k-point, searched from several starting structures in PBEsol, with more supplied afterwards, corrected for its size, and set against HSE06's band edges, with the energies of the states that are stable or nearly so from a larger supercell of 168 atoms", "program": "VASP 6.6.1 for the supercells and the alignment of the band edges, and our DFT code for the host's permittivities, gap in HSE06 and competing phases, with our own scripts for the search, the relaxations and the size correction", "known_error": "As it's run here, against 33 measured levels of 4d and 5d metals on a site (21 in Si or Ge), this method was 0.18 eV off on average, or 14% of the gap (35% at worst), and mostly too high, where guessing mid-gap is 26% off. Any that it didn't find in the gap (5) count as at its edge. That passed our mark. The tests of the method as it's run here weren't blind: the calculation, and our rules for which values count, were refined after results on those cases had been seen, though nothing was fitted to them. Formation energies were checked only for 8 interstitial 3d metals in Si, and were 0.43 eV (16%) from measured ones on average, and mostly too low.", "formation_energies": "They are VASP's, all lowered by 0.05 eV, which is our DFT code's difference from it on single points at a charge of −2, each with its own elements. That is because VASP's PAW files here are lighter."}, "values": {"host_band_gap_in_HSE06_eV": 5.77, "stable_charges": [1, 0, -1, -2, -3], "transition_levels": [{"charges": "+1/0", "above_valence_band_eV": 0.71, "below_conduction_band_eV": 5.06}, {"charges": "0/-1", "above_valence_band_eV": 1.55, "below_conduction_band_eV": 4.21}, {"charges": "-1/-2", "above_valence_band_eV": 2.6, "below_conduction_band_eV": 3.16}, {"charges": "-2/-3", "above_valence_band_eV": 3.44, "below_conduction_band_eV": 2.33}], "formation_energy_with_fermi_level_at_valence_band_top_eV": {"+1": 8.37, "0": 9.07, "-1": 10.63, "-2": 13.23, "-3": 16.66}, "formation_energy_with_fermi_level_in_mid_gap_eV": 7.46, "growth_for_these_energies": {"favours_the_defect": "most", "chemical_potentials_from_elements_at_0_K_eV": {"Au": 0.0, "Si": -1.6}, "in_equilibrium_with": ["elemental Au", "N₂ gas at 1000 K and 1 bar"]}, "unpaired_electrons": {"+1": null, "0": null, "-1": null, "-2": 1, "-3": 0}, "capture_of_a_carrier": {"charge_before": -1, "captures": "electron", "zero_phonon_line_eV": 3.16, "relaxation_energy_eV": 0.64, "mean_phonon_energy_meV": 92, "huang_rhys_factor": null, "classical_barrier_to_nonradiative_capture_eV": 2.5, "emission_peak_if_radiative_eV": 2.53, "emission_width_at_300_K_eV": 0.59}}, "bader_charges": {"method": "Bader's partition of r²SCAN's density in our DFT code, on VASP's structures and spins, in units of e. They are usually much smaller than formal charges.", "by_the_cell's_charge": {"+1": {"guest": 1.02, "atom_that_it_replaces": 3.22, "nearest_neighbours": [{"element": "N", "count": 4, "mean_charge": -1.81, "in_the_perfect_crystal": -2.41}]}, "0": {"guest": 0.95, "atom_that_it_replaces": 3.22, "nearest_neighbours": [{"element": "N", "count": 4, "mean_charge": -1.93, "in_the_perfect_crystal": -2.41}]}, "−1": {"guest": 0.81, "atom_that_it_replaces": 3.22, "nearest_neighbours": [{"element": "N", "count": 4, "mean_charge": -2.04, "in_the_perfect_crystal": -2.41}]}, "−2": {"guest": 0.55, "atom_that_it_replaces": 3.22, "nearest_neighbours": [{"element": "N", "count": 4, "mean_charge": -2.13, "in_the_perfect_crystal": -2.41}]}, "−3": {"guest": 0.18, "atom_that_it_replaces": 3.22, "nearest_neighbours": [{"element": "Si", "count": 1, "mean_charge": 3.14, "in_the_perfect_crystal": 3.22}, {"element": "N", "count": 4, "mean_charge": -2.21, "in_the_perfect_crystal": -2.41}]}}}, "second_code": {"method": "Our DFT code repeated the stable states in r²SCAN as single points on VASP's structures and spins, with its own PAW files and its own energies of the elements. It then searched each for a lower electronic state, with the spin free and the atoms held. The structures, the band edges, any change in a larger supercell and any hydrogen-like estimate are taken from the first calculation, so those aren't checked.", "levels_above_valence_band": {"(+1/0)": {"VASP_eV": 0.71, "dft_eV": 0.71, "difference_as_percent_of_the_gap": 0.1}, "(0/−1)": {"VASP_eV": 1.55, "dft_eV": 1.54, "difference_as_percent_of_the_gap": -0.2}, "(−1/−2)": {"VASP_eV": 2.6, "dft_eV": 2.59, "difference_as_percent_of_the_gap": -0.2}, "(−2/−3)": {"VASP_eV": 3.44, "dft_eV": 3.41, "difference_as_percent_of_the_gap": -0.4}}, "formation_energy_from_the_elements_in_mid_gap": {"VASP_eV": 9.12, "dft_eV": 9.06, "difference_as_percent": -0.6}, "search_by_charge": {"+1": "It found no state more than 0.05 eV lower.", "0": "It found no state more than 0.05 eV lower.", "−1": "It found no state more than 0.05 eV lower.", "−2": "It found no state more than 0.05 eV lower.", "−3": "It found no state more than 0.05 eV lower."}}, "g0w0": {"method": "Our DFT code ran G₀W₀ from r²SCAN, without spin–orbit coupling, on the host's own cell, with a k-mesh of 5×2×2, and on the defect's closed shells, with the supercell's 84 sites and one k-point. A closed shell's quasiparticle gives the level with the atoms held, and our own code corrects that for the cell's size, taking its charge as a point. VASP's energy of the relaxation that follows is added where an electron leaves, and subtracted where one arrives. A level that takes several electrons at once is the mean of its steps. These levels weren't converged in the cell's size or checked against measurements, and a d or f level can depend strongly on the functional from which G₀W₀ starts.", "host's_gap_eV": 6.63, "levels": {"(0/−1)": {"r²SCAN's_level_as_percent_of_HSE06's_gap": 27, "G₀W₀'s_level_above_its_valence_band_eV": 1.72, "as_percent_of_its_gap": 26, "steps": [{"from_charge": -1, "to_charge": 0, "G₀W₀'s_level_with_the_atoms_held_eV": 1.23, "r²SCAN's_relaxation_energy_eV": 0.5, "change_in_a_larger_supercell_eV": -0.02}]}, "(−1/−2)": {"r²SCAN's_level_as_percent_of_HSE06's_gap": 45, "G₀W₀'s_level_above_its_valence_band_eV": 2.73, "as_percent_of_its_gap": 41, "steps": [{"from_charge": -1, "to_charge": -2, "G₀W₀'s_level_with_the_atoms_held_eV": 3.38, "r²SCAN's_relaxation_energy_eV": 0.64, "change_in_a_larger_supercell_eV": -0.01}]}, "(−2/−3)": {"r²SCAN's_level_as_percent_of_HSE06's_gap": 60, "G₀W₀'s_level_above_its_valence_band_eV": 3.61, "as_percent_of_its_gap": 54, "steps": [{"from_charge": -3, "to_charge": -2, "G₀W₀'s_level_with_the_atoms_held_eV": 2.62, "r²SCAN's_relaxation_energy_eV": 0.94, "change_in_a_larger_supercell_eV": 0.05}]}}}}, "HSE06": {"method": {"name": "HSE06 supercell at one k-point, with the atoms relaxed from where r²SCAN left them after a search in PBEsol, and also from where the other hybrid did, and from the structures that were supplied afterwards, and corrected for its size, with r²SCAN's changes of energy in a larger supercell of 168 atoms", "program": "Our DFT code, after the semilocal runs in VASP 6.6.1, with our own scripts for the search, the relaxations and the size correction", "known_error": "As it's run here, against 33 measured levels of 4d and 5d metals on a site (21 in Si or Ge), this method was 0.12 eV off on average, or 10% of the gap (32% at worst), and mostly too high, where guessing mid-gap is 26% off. Any that it didn't find in the gap (6) count as at its edge. That passed our mark. The tests of the method as it's run here weren't blind: the calculation, and our rules for which values count, were refined after results on those cases had been seen, though nothing was fitted to them."}, "values": {"host_band_gap_eV": 5.77, "stable_charges": [1, 0, -1, -2, -3], "transition_levels": [{"charges": "+1/0", "above_valence_band_eV": 0.37, "below_conduction_band_eV": 5.39}, {"charges": "0/-1", "above_valence_band_eV": 1.25, "below_conduction_band_eV": 4.52}, {"charges": "-1/-2", "above_valence_band_eV": 2.37, "below_conduction_band_eV": 3.39}, {"charges": "-2/-3", "above_valence_band_eV": 3.36, "below_conduction_band_eV": 2.41}], "capture_of_a_carrier": {"charge_before": -3, "captures": "hole", "zero_phonon_line_eV": 3.36, "relaxation_energy_eV": 1.0, "mean_phonon_energy_meV": 64, "huang_rhys_factor": null, "classical_barrier_to_nonradiative_capture_eV": 1.38, "emission_peak_if_radiative_eV": 2.35, "emission_width_at_300_K_eV": 0.65}}, "second_code": {"method": "For a random sample, VASP repeated this study in HSE06 with its own PAW files, from the same structures of r²SCAN's and those that were supplied, which it relaxed. It shares the host's gap, the step from the supercell's k-point to the valence-band top, the permittivity and r²SCAN's changes in a larger supercell. But for any start with a further hole, it tried only the spins that those structures had, and made no search for a lower state.", "levels_above_valence_band": {"(+1/0)": {"dft_eV": 0.37, "VASP_eV": 0.38, "difference_as_percent_of_the_gap": 0.1}, "(0/−1)": {"dft_eV": 1.25, "VASP_eV": 1.25, "difference_as_percent_of_the_gap": 0.1}, "(−1/−2)": {"dft_eV": 2.38, "VASP_eV": 2.36, "difference_as_percent_of_the_gap": -0.2}, "(−2/−3)": {"dft_eV": 3.35, "VASP_eV": 3.39, "difference_as_percent_of_the_gap": 0.6}}, "formation_energy_from_the_elements_in_mid_gap": {"dft_eV": 8.96, "VASP_eV": 9.01, "difference_as_percent": 0.5}}}, "DD-RSH-CAM": {"method": {"name": "DD-RSH-CAM supercell at one k-point, with the atoms relaxed from where r²SCAN left them after a search in PBEsol, and also from where the other hybrid did, and from its own state with a further hole, and from the structures that were supplied afterwards, and corrected for its size, with r²SCAN's changes of energy in a larger supercell of 168 atoms", "program": "Our DFT code, after the semilocal runs in VASP 6.6.1, with our own scripts for the search, the relaxations and the size correction", "known_error": "As it's run here, against 31 measured levels of 4d and 5d metals on a site (21 in Si or Ge), this method was 0.17 eV off on average, or 13% of the gap (32% at worst), and mostly too high, where guessing mid-gap is 25% off. Any that it didn't find in the gap (6) count as at its edge. That passed our mark. It gave no value for 2 more. The tests of the method as it's run here weren't blind: the calculation, and our rules for which values count, were refined after results on those cases had been seen, though nothing was fitted to them."}, "values": {"host_band_gap_eV": 6.87, "stable_charges": [3, 1, 0, -1, -2, -3], "transition_levels": [{"charges": "+3/+1", "above_valence_band_eV": 0.28, "below_conduction_band_eV": 6.59}, {"charges": "+1/0", "above_valence_band_eV": 0.94, "below_conduction_band_eV": 5.93}, {"charges": "0/-1", "above_valence_band_eV": 1.72, "below_conduction_band_eV": 5.15}, {"charges": "-1/-2", "above_valence_band_eV": 2.86, "below_conduction_band_eV": 4.01}, {"charges": "-2/-3", "above_valence_band_eV": 4.11, "below_conduction_band_eV": 2.76}], "capture_of_a_carrier": {"charge_before": -1, "captures": "electron", "zero_phonon_line_eV": 4.01, "relaxation_energy_eV": 0.72, "mean_phonon_energy_meV": 97, "huang_rhys_factor": null, "classical_barrier_to_nonradiative_capture_eV": 3.75, "emission_peak_if_radiative_eV": 3.29, "emission_width_at_300_K_eV": 0.64}}, "second_code": {"method": "For a random sample, VASP repeated this study in DD-RSH-CAM with its own PAW files, from the same structures of r²SCAN's and those that were supplied, which it relaxed. It shares the host's gap, the step from the supercell's k-point to the valence-band top, the permittivity and r²SCAN's changes in a larger supercell. But for any start with a further hole, it tried only the spins that those structures had, and made no search for a lower state.", "levels_above_valence_band": {"(+3/+1)": {"dft_eV": 0.28, "VASP_eV": 0.22, "difference_as_percent_of_the_gap": -0.9}, "(+1/0)": {"dft_eV": 0.94, "VASP_eV": 0.91, "difference_as_percent_of_the_gap": -0.5}, "(0/−1)": {"dft_eV": 1.72, "VASP_eV": 1.73, "difference_as_percent_of_the_gap": 0.2}, "(−1/−2)": {"dft_eV": 2.86, "VASP_eV": 2.87, "difference_as_percent_of_the_gap": 0.2}, "(−2/−3)": {"dft_eV": 4.11, "VASP_eV": 4.12, "difference_as_percent_of_the_gap": 0.2}}, "differences": "At a charge of +3 the state has opposed moments in our DFT code, but 2 unpaired electrons in VASP."}}}, "agreement": "The functionals r²SCAN, HSE06 and DD-RSH-CAM agree that this defect can turn positive (a donor level) or negative (an acceptor level), but not on its charges: in r²SCAN and HSE06 it is stable at a charge of +1, 0, −1, −2 and −3; in DD-RSH-CAM at +3, +1, 0, −1, −2 and −3. A level counts here however deep it is, and needn't dope the crystal. Of the levels that can be compared, (+1/0) differs most: r²SCAN, HSE06 and DD-RSH-CAM put it 12%, 6% and 14% of the way up their gaps, and differ by 8% of the gap. These results aren't independent: they share the structures that were supplied, the hybrids otherwise start from r²SCAN's structures and spins, from each other's, or from their own with a further hole, and try no other charge, and r²SCAN takes HSE06's band edges. At a charge of +3 and 0 the two hybrids ended in different structures. Each tried the other's only where its notes say so, and no value of r²SCAN's comes from either. At a charge of +3 their spins differ, with a net moment of 2 μB in r²SCAN, 0 μB in HSE06 and 0 μB in DD-RSH-CAM. At a charge of 0 their spins differ, with a net moment of 1 μB in r²SCAN, 1 μB in HSE06 and 3 μB in DD-RSH-CAM. At a charge of −1 their spins differ, with a net moment of 0 μB in r²SCAN, 0 μB in HSE06 and 2 μB in DD-RSH-CAM.", "formation_energy_from_the_elements_in_mid_gap": {"about": "The guest comes from its element at 0 K, and any atom that it replaces returns to its own, so no compound limits their chemical potentials. The Fermi level is in the middle of HSE06's gap, and each method has its own lowest charge there. The elements have r²SCAN's structures and magnetic orders in each method, but for weak moments and moves worth under 0.05 eV, and any change that r²SCAN found in a larger supercell is added in each, unless the notes on HSE06 say otherwise. Unless it's noted otherwise, the r²SCAN and rev-vdW-DF2 values are VASP's, shifted by our DFT code's difference from it on single points in r²SCAN. The HSE06 value comes from the same code and supercells as its levels, with no dispersion forces. The rev-vdW-DF2 value comes from single points in VASP on r²SCAN's structures and spins, at each charge within 0.5 eV of the lowest in r²SCAN. HSE06's and rev-vdW-DF2's formation energies haven't been checked against measurements.", "r²SCAN": {"program": "VASP, shifted towards our DFT code", "charge": -2, "energy_eV": 9.06}, "HSE06": {"program": "our DFT code", "charge": -2, "energy_eV": 8.96, "by_charge_with_fermi_level_at_valence_band_top_eV": {"+1": 10.73, "0": 11.11, "−1": 12.35, "−2": 14.73, "−3": 18.08}}, "rev-vdW-DF2": {"program": "VASP, shifted towards our DFT code", "charge": -2, "energy_eV": 8.65}, "agreement": {"on_the_sign": "they agree", "spread_eV": 0.41, "spread_as_percent_of_the_mean_size": 5}}, "explaining_quantities": {"about": "These are for the first supercell, and the charges that came out stable, except those whose energy is only an estimate. Each functional relaxes from the last one's structure, and stops once it's predicted to gain under 8 meV more (16 in r²SCAN, after its first step), so distances may be a few hundredths of an Å off its own minimum, or still the last one's. One k-point can split bonds that should be equal, by as much as 6% for a soft centre in a narrow gap, and so a splitting of that size doesn't show a real distortion. A guest's move off its site may be false too. Orbitals are Kohn–Sham ones at the supercell's one k-point, which misses the band edges, and count from that functional's own valence-band top with no correction for the cell's charge, so they aren't transition levels. The nearest atoms needn't all be bonded.", "host_band_edges_on_r²SCAN's_structure_with_the_mean_potentials_aligned": {"r²SCAN": {"valence_band_top_eV": 0.0, "conduction_band_bottom_eV": 4.98}, "HSE06": {"valence_band_top_eV": -0.69, "conduction_band_bottom_eV": 5.08}}, "host_static_permittivity_in_r²SCAN_principal_values": [7.8, 7.8, 7.8], "r²SCAN": {"moments_and_shares": "within VASP's atomic spheres", "nearest_atoms_of_the_replaced_atom_Å": {"N": [1.73, 1.73, 1.74, 1.74]}, "by_charge": {"+1": {"is_settled": false, "nearest_atoms_Å": {"N": [1.95, 1.98, 2.06, 2.13]}, "guest_off_its_site_Å": 0.34, "largest_move_of_a_host_atom_Å": 0.48, "the_cell's_moment_μB": 2, "moment_on_the_guest_μB": 0.38, "highest_filled_orbital": {"eV": -0.25, "percent_on_the_guest": 6}, "lowest_empty_orbital": {"eV": 0.27, "percent_on_the_guest": 26}}, "0": {"is_settled": false, "nearest_atoms_Å": {"N": [1.96, 2.01, 2.09, 2.15]}, "guest_off_its_site_Å": 0.37, "largest_move_of_a_host_atom_Å": 0.49, "the_cell's_moment_μB": 1, "moment_on_the_guest_μB": 0.26, "highest_filled_orbital": {"eV": 0.2, "percent_on_the_guest": 27}, "lowest_empty_orbital": {"eV": 0.77, "percent_on_the_guest": 38}}, "-1": {"is_settled": false, "nearest_atoms_Å": {"N": [1.98, 1.99, 2.1, 2.23]}, "guest_off_its_site_Å": 0.37, "largest_move_of_a_host_atom_Å": 0.59, "the_cell's_moment_μB": 0, "highest_filled_orbital": {"eV": 0.63, "percent_on_the_guest": 38}, "lowest_empty_orbital": {"eV": 1.41, "percent_on_the_guest": 47}}, "-2": {"nearest_atoms_Å": {"N": [2.03, 2.04, 2.15, 2.22]}, "guest_off_its_site_Å": 0.32, "largest_move_of_a_host_atom_Å": 0.59, "the_cell's_moment_μB": 1, "moment_on_the_guest_μB": 0.38, "highest_filled_orbital": {"eV": 1.06, "percent_on_the_guest": 46}, "lowest_empty_orbital": {"eV": 1.92, "percent_on_the_guest": 53}}, "-3": {"nearest_atoms_Å": {"N": [2.03, 2.06, 2.27, 2.43], "Si": [2.42]}, "guest_off_its_site_Å": 0.63, "largest_move_of_a_host_atom_Å": 0.9, "the_cell's_moment_μB": 0, "highest_filled_orbital": {"eV": 1.28, "percent_on_the_guest": 43}, "lowest_empty_orbital": {"eV": 5.33, "percent_on_the_guest": 17}}}}, "HSE06": {"moments_and_shares": "Hirshfeld's and Voronoi's, in our DFT code", "nearest_atoms_of_the_replaced_atom_Å": {"N": [1.73, 1.73, 1.74, 1.74]}, "by_charge": {"+1": {"nearest_atoms_Å": {"N": [1.93, 1.96, 2.03, 2.13]}, "guest_off_its_site_Å": 0.35, "largest_move_of_a_host_atom_Å": 0.47, "the_cell's_moment_μB": 2, "moment_on_the_guest_μB": 0.39, "highest_filled_orbital": {"eV": -0.25, "percent_on_the_guest": 4}, "lowest_empty_orbital": {"eV": 1.06, "percent_on_the_guest": 18}}, "0": {"nearest_atoms_Å": {"N": [1.94, 1.99, 2.05, 2.13]}, "guest_off_its_site_Å": 0.37, "largest_move_of_a_host_atom_Å": 0.47, "the_cell's_moment_μB": 1, "moment_on_the_guest_μB": 0.29, "highest_filled_orbital": {"eV": 0.15, "percent_on_the_guest": 15}, "lowest_empty_orbital": {"eV": 1.58, "percent_on_the_guest": 29}}, "-1": {"nearest_atoms_Å": {"N": [1.96, 1.97, 2.07, 2.21]}, "guest_off_its_site_Å": 0.37, "largest_move_of_a_host_atom_Å": 0.55, "the_cell's_moment_μB": 0, "highest_filled_orbital": {"eV": 0.6, "percent_on_the_guest": 25}, "lowest_empty_orbital": {"eV": 2.35, "percent_on_the_guest": 37}}, "-2": {"nearest_atoms_Å": {"N": [2.02, 2.04, 2.1, 2.19]}, "guest_off_its_site_Å": 0.26, "largest_move_of_a_host_atom_Å": 0.56, "the_cell's_moment_μB": 1, "moment_on_the_guest_μB": 0.47, "highest_filled_orbital": {"eV": 1.1, "percent_on_the_guest": 33}, "lowest_empty_orbital": {"eV": 2.99, "percent_on_the_guest": 44}}, "-3": {"nearest_atoms_Å": {"N": [2.01, 2.05, 2.24, 2.4], "Si": [2.45]}, "guest_off_its_site_Å": 0.59, "largest_move_of_a_host_atom_Å": 0.86, "the_cell's_moment_μB": 0, "highest_filled_orbital": {"eV": 1.42, "percent_on_the_guest": 35}, "lowest_empty_orbital": {"eV": 6.18, "percent_on_the_guest": 1}}}}, "DD-RSH-CAM": {"moments_and_shares": "Hirshfeld's and Voronoi's, in our DFT code", "nearest_atoms_of_the_replaced_atom_Å": {"N": [1.73, 1.74, 1.74, 1.74]}, "by_charge": {"+3": {"nearest_atoms_Å": {"N": [2.04, 2.12, 2.12, 2.26]}, "guest_off_its_site_Å": 1.12, "largest_move_of_a_host_atom_Å": 1.64, "the_cell's_moment_μB": 0, "moment_on_the_guest_μB": -0.36, "highest_filled_orbital": {"eV": -0.04, "percent_on_the_guest": 11}, "lowest_empty_orbital": {"eV": 2.8, "percent_on_the_guest": 32}}, "+1": {"nearest_atoms_Å": {"N": [1.94, 1.96, 2.02, 2.19]}, "guest_off_its_site_Å": 0.36, "largest_move_of_a_host_atom_Å": 0.48, "the_cell's_moment_μB": 2, "moment_on_the_guest_μB": 0.3, "highest_filled_orbital": {"eV": -0.26, "percent_on_the_guest": 4}, "lowest_empty_orbital": {"eV": 2.33, "percent_on_the_guest": 19}}, "0": {"nearest_atoms_Å": {"N": [1.95, 2.02, 2.02, 2.07]}, "guest_off_its_site_Å": 0.16, "largest_move_of_a_host_atom_Å": 0.33, "the_cell's_moment_μB": 3, "moment_on_the_guest_μB": 0.98, "highest_filled_orbital": {"eV": 0.03, "percent_on_the_guest": 8}, "lowest_empty_orbital": {"eV": 2.7, "percent_on_the_guest": 27}}, "-1": {"nearest_atoms_Å": {"N": [2.01, 2.01, 2.06, 2.1]}, "guest_off_its_site_Å": 0.23, "largest_move_of_a_host_atom_Å": 0.39, "the_cell's_moment_μB": 2, "moment_on_the_guest_μB": 0.8, "highest_filled_orbital": {"eV": 0.44, "percent_on_the_guest": 20}, "lowest_empty_orbital": {"eV": 3.37, "percent_on_the_guest": 39}}, "-2": {"nearest_atoms_Å": {"N": [2.05, 2.08, 2.09, 2.17]}, "guest_off_its_site_Å": 0.15, "largest_move_of_a_host_atom_Å": 0.5, "the_cell's_moment_μB": 1, "moment_on_the_guest_μB": 0.49, "highest_filled_orbital": {"eV": 1.1, "percent_on_the_guest": 31}, "lowest_empty_orbital": {"eV": 4.18, "percent_on_the_guest": 46}}, "-3": {"nearest_atoms_Å": {"N": [2.01, 2.06, 2.25, 2.47]}, "guest_off_its_site_Å": 0.58, "largest_move_of_a_host_atom_Å": 0.67, "the_cell's_moment_μB": 0, "highest_filled_orbital": {"eV": 1.63, "percent_on_the_guest": 37}, "lowest_empty_orbital": {"eV": 7.32, "percent_on_the_guest": 0}}}}}, "structure": {"host": {"relaxed_in": "r²SCAN", "relaxed_by": "our DFT code", "cell": {"a": 7.606, "c": 2.906}, "sites": [["Si", "6h", 0.1754, 0.406, 0.25], ["N", "2c", "1/3", "2/3", 0.25], ["N", "6h", 0.3303, 0.2991, 0.25]], "starting_structure": "a measured one from the Crystallography Open Database"}, "defect_in_r²SCAN": {"supercell_vectors_Å": [[3.803, -6.587, 5.812], [-7.606, 0.0, 5.812], [-3.803, -6.587, -5.812]], "the_16_nearest_atoms_from_the_guest_by_charge_Å": {"+1, not settled": [["N", 0.48, 1.83, -0.46], ["N", -0.61, -1.1, 1.52], ["N", 1.9, -0.79, -0.16], ["N", -0.7, -0.81, -1.84], ["N", -2.25, 1.42, -0.18], ["Si", 0.19, -0.3, 2.79], ["Si", -1.03, 2.69, -0.23], ["N", 0.38, 1.45, 2.62], ["Si", -2.12, -1.85, 1.31], ["Si", 0.2, -0.2, -3.13], ["Si", 2.14, 2.3, -0.23], ["Si", -2.08, -1.79, -1.66], ["Si", 2.63, -1.34, 1.31], ["Si", 2.6, -1.34, -1.66], ["N", 1.82, -0.84, 2.74], ["N", -2.06, -2.71, -0.19]], "0, not settled": [["N", 0.51, 1.84, -0.41], ["N", -0.59, -1.19, 1.51], ["N", 1.92, -0.81, -0.15], ["N", -0.68, -0.91, -1.82], ["N", -2.23, 1.38, -0.17], ["Si", 0.19, -0.36, 2.78], ["Si", -0.98, 2.64, -0.21], ["N", 0.38, 1.39, 2.65], ["Si", 0.2, -0.25, -3.1], ["Si", 2.14, 2.25, -0.22], ["Si", -2.09, -1.9, 1.32], ["Si", -2.06, -1.85, -1.65], ["Si", 2.64, -1.38, 1.3], ["Si", 2.61, -1.38, -1.63], ["N", 1.84, -0.88, 2.75], ["N", 0.42, 1.48, -3.09]], "-1, not settled": [["N", 0.45, 1.86, -0.51], ["N", -0.62, -1.21, 1.46], ["N", 1.93, -0.79, -0.23], ["N", -0.84, -0.71, -1.94], ["Si", 0.17, -0.32, 2.67], ["N", -2.36, 1.52, -0.27], ["Si", -1.03, 2.66, -0.31], ["N", 0.33, 1.44, 2.58], ["Si", -2.15, -1.85, 1.22], ["Si", 2.05, 2.29, -0.31], ["Si", 2.63, -1.32, 1.21], ["Si", 0.12, -0.19, -3.19], ["Si", -2.11, -1.75, -1.76], ["N", 1.81, -0.82, 2.66], ["Si", 2.57, -1.32, -1.71], ["N", -2.12, -2.7, -0.29]], "-2": [["N", 1.97, -0.38, 0.27], ["N", -1.27, -0.13, -1.6], ["N", 0.22, 2.12, 0.23], ["N", -1.01, -0.32, 1.94], ["Si", -0.06, 0.23, -2.68], ["Si", 2.48, -0.91, -1.23], ["Si", -2.38, -1.32, -1.28], ["N", 1.54, -0.5, -2.67], ["Si", -0.03, 0.18, 3.15], ["Si", -2.29, -1.32, 1.72], ["Si", 2.5, -0.92, 1.73], ["N", -2.26, -2.24, 0.21], ["Si", 1.81, 2.63, 0.23], ["Si", -1.21, 2.99, 0.23], ["N", -2.62, 1.97, 0.23], ["N", 0.18, 1.95, -2.69]], "-3": [["N", 1.96, -0.21, 0.46], ["N", -1.47, 0.34, -1.4], ["N", -0.88, -0.13, 2.09], ["Si", -0.01, 0.49, -2.37], ["N", 0.29, 2.36, 0.48], ["Si", -2.33, -1.08, -1.05], ["Si", 2.53, -0.69, -1.03], ["N", 1.63, -0.26, -2.48], ["N", -2.23, -2.03, 0.43], ["Si", -2.2, -1.09, 1.93], ["Si", 2.55, -0.69, 1.91], ["N", 0.26, 2.2, -2.47], ["Si", 0.04, 0.41, 3.32], ["N", -2.54, 2.22, 0.45], ["Si", -1.1, 3.21, 0.45], ["Si", 1.83, 2.87, 0.45]]}}}, "notes": {"on all the methods": ["Charges from +3 to −3 were calculated, in a supercell of 84 atoms whose images lie 9.6 Å apart. There, at one mean-value k-point, away from Γ, VASP relaxed 91 defect structures with PBEsol, and then, with r²SCAN, the best at each charge that the defect held. A relaxation stops, often at its first step in the second functional, once it is predicted to gain under 4 meV more in the first or 8 meV in the second (16 after its first step), and that gain is counted. One that runs out of steps may have up to 50 meV left. The size correction (after Kumagai and Oba) uses a static permittivity of 7.7 to 7.8 by axis. Of the structures in PBEsol, 48 began from random distortions, at charges of +2, +1, 0, −1, −2 and −3. Where PBEsol left other forms near the best there, the lowest few were relaxed in r²SCAN too. Last, three in PBEsol began from the best structure of a nearby charge. That stage found no clearly lower state that is counted. After all that, one more structure was supplied, since other runs of ours suggested a lower state or a further stable charge. At +3 there was one from a separate search of ours for the same defect, in r²SCAN and HSE06, whose moves of the atoms were copied from a wider supercell. That one was relaxed in r²SCAN in the first supercell and, if it was sound there, in the larger one, which decides. That lowered r²SCAN's own state by 0.74 eV at +3. No such find was supplied at other charges, whose changes in the larger supercell stay as they were.", "Only the nearest neighbours are listed, so longer bonds may be left out.", "Every value leaves out spin–orbit coupling, which in r²SCAN hardly changes the host's gap. It is strong in the 5d shell of Au, so any level or spin that involves that shell is less sure.", "The host was relaxed with its symmetry kept. On a coarser k-mesh that both codes took, VASP's gap with the supercell's PAW files differs from our DFT code's in HSE06 by −0.003 eV (−0.1%), and in DD-RSH-CAM by +0.005 eV (+0.1%).", "DD-RSH-CAM's share of exact exchange comes from the electronic permittivity in r²SCAN, and wasn't made self-consistent. Fitted to the screening in the random-phase approximation on r²SCAN's bands, its inverse range is 1.46 Å⁻¹.", "The search can still miss a lower structure. In 91 settled defects of a random sample, twelve further random starting structures at each charge that they held lowered the least energy at some Fermi level by over 0.1 eV in 11, in r²SCAN's first supercell. The median of those falls was 0.4 eV (17% of the gap), and the largest 1.9 eV. Counting unstable charges too, 27 of 424 states fell by over 0.1 eV. This record's values include no such further random structures.", "To scale any error here, 0.1 eV is 1.7% of this crystal's gap in HSE06. The tests and other runs of ours that the methods' notes cite mostly used earlier builds of the programs."], "on r²SCAN": ["Aligned by the mean electrostatic potential, HSE06's valence-band top lies 0.69 eV below r²SCAN's, and its conduction-band bottom 0.10 eV above r²SCAN's, whose gap is 4.98 eV with the supercell's settings. Unless it is said below, a deep level stays put while those edges move, so its depth changes by that edge's shift.", "With r²SCAN, VASP also relaxed the states that are stable or nearly so in a larger supercell, of 168 atoms whose images lie 13.2 Å apart, and corrected them likewise. That changed their energies by +0.23 eV at +3, 0.00 eV at +1, +0.02 eV at 0, 0.00 eV at −1, −0.01 eV at −2 and +0.04 eV at −3. One more state was run in that cell, but at a charge of +2, a carrier that was held in the first cell didn't stay localised there by our test, which can be too strict, so its energy is less sure. The results include those changes, while the structures and the relaxation that follows a capture are the first cell's. Any other charge takes the change of the nearest one that was repeated. Counting from the valence-band top, the first cell alone gave (+1/0) at 0.68 eV; (0/−1) at 1.57 eV; (−1/−2) at 2.61 eV; (−2/−3) at 3.39 eV.", "At a charge of −1, it has 4 N at 1.98 to 2.23 Å, where Si had 4 N at 1.73 Å, and lies 0.4 Å off the site. At a charge of −2, with one unpaired electron and 77% of the atoms' spin on one Au and one N, it has 4 N at 2.03 to 2.22 Å, where Si had 4 N at 1.73 Å, and lies 0.3 Å off the site. At a charge of 0, with one unpaired electron and 60% of the atoms' spin on one Au and one N, it has 4 N at 1.96 to 2.15 Å, where Si had 4 N at 1.73 Å, and lies 0.4 Å off the site. At a charge of +1, with two unpaired electrons and 64% of the atoms' spin on one Au and two N, it has 4 N at 1.95 to 2.13 Å, where Si had 4 N at 1.73 Å, and lies 0.3 Å off the site. At a charge of −3, it has 4 N at 2.03 to 2.43 Å and 1 Si at 2.42 Å, where Si had 4 N at 1.73 Å, and lies 0.6 Å off the site, and one N atom has moved 0.9 Å away from the defect's site.", "At a charge of −1 the defect can capture an electron from the conduction-band bottom, which frees 3.16 eV. The atoms then move, by 7.0 amu^½ Å in mass-weighted distance, and give 0.64 eV to phonons, so the emission peaks at 2.53 eV. Of that relaxation, 0.27 eV is the correction for the cell's size, mostly for the ions' polarisation beyond it. The motion and its forces are only those within the cell. By the forces that set off that motion, the phonons' mean energy is 92 meV. That makes the band 0.57 eV wide at half its height in the cold, and 0.59 eV at 300 K. The two states' parabolas cross 2.5 eV up, which is the classical barrier to capture without light. Any error in HSE06's gap passes into these energies. Stiff modes rule the phonons' mean energy, and far softer ones the atoms' motion, so that Huang–Rhys factor can't be trusted. This isn't the light of a transition within Au's own d or f shells, which wasn't calculated. The electron is taken from its band's edge, though by this method it first traps itself in this crystal, by perhaps 0.28 eV, which would lower the zero-phonon line by as much. In our tests of an earlier version of this method in GaN, emission peaks were 0.15 to 0.9 eV too low, or 4 to 26% of its gap.", "Where Au has a partly filled d or f shell, its levels are less sure, since r²SCAN misplaces such a shell. The spin isn't settled, since in the first supercell, with no unpaired electrons the charge of +1 lies only about 0.08 eV higher than with two; and with three unpaired electrons the charge of 0 lies only about 0.05 eV higher than with one; and with two unpaired electrons the charge of −1 lies only about 0.03 eV higher than with none.", "These numbers aren't settled, and are only for information. With the Fermi level at the valence-band top, the formation energy came out at 8.49 eV at a charge of +2.", "With the Fermi level at the valence-band top, the formation energy is 9.64 eV at a charge of +3. By these runs that charge is never stable, and in a larger cell the defect may not keep it.", "N₂ is taken as no richer than at 1000 K and 1 bar, and all else is at 0 K. With the Fermi level less than 0.21 eV below the conduction-band bottom its energy is below zero, so it would form until it had pushed the Fermi level back.", "The supercell's shape and volume were held, and the strain around this Au reaches its images, so the formation energies may be too high or too low.", "The size correction reaches 2.0 eV in the first supercell, so the energy at a charge of −3 is less sure. HSE06 often makes so wide a gap too narrow, by a few tenths of an eV or, in the widest, by over 2 eV, so levels may lie further from one edge or both than is given, and one just inside the true gap may be missed. The edges' error also passes into the formation energies of charged states, and of those with a shallow or localised carrier.", "The chemical potentials rest on energies at 0 K in r²SCAN, by our DFT code, of the elements, the host and any competing phases, each relaxed within its symmetry and searched for lower magnetic states in small cells. Those phases were picked from lists of known and predicted crystals by earlier calculations and learned potentials' estimates, so one may have been missed. Unmeasured cells that seem to be only the host with a little of the guest weren't counted."], "on HSE06": ["Our DFT code then relaxed the perfect cell and 16 of the defect's structures in HSE06, on the same lattice. The perfect cell's atoms hardly moved. The valence-band top and the gap of 5.77 eV are HSE06's by our DFT code for the crystal's own cell, whose atoms were relaxed likewise, but on a k-mesh and with its symmetry kept. That hardly changed the gap.", "At each structure's end our DFT code searched for a lower electronic state, with the net spin free. The atoms were held in that search, so it can miss a state that is lower only once they have moved. For the states that count it found none more than 0.03 eV lower.", "At a charge of +3 the defect was also relaxed from the structure and spin that it first had in DD-RSH-CAM, which gave the state that counts, whose gain on relaxing is from there. At a charge of +2 the defect was also relaxed from the structure and spin that it first had in DD-RSH-CAM, which gave no clearly lower state that it holds tightly. At a charge of 0 the defect was also relaxed from the structure and spin that it first had in DD-RSH-CAM, which gave no clearly lower state that it holds tightly. At a charge of −1 the defect was also relaxed from the structure and spin that it first had in DD-RSH-CAM, which gave no clearly lower state that it holds tightly. At a charge of −3 the defect was also relaxed from the structure and spin that it first had in DD-RSH-CAM, which gave no clearly lower state that it holds tightly. Last, this hybrid relaxed the defect straight from each supplied structure. At +3 that gave no clearly lower state that is counted.", "With r²SCAN, VASP also relaxed the states that are stable or nearly so in a larger supercell, of 168 atoms whose images lie 13.2 Å apart, and corrected them likewise. That changed their energies by +0.23 eV at +3, 0.00 eV at +1, +0.02 eV at 0, 0.00 eV at −1, −0.01 eV at −2 and +0.04 eV at −3. One more state was run in that cell, but at a charge of +2, a carrier that was held in the first cell didn't stay localised there by our test, which can be too strict, so its energy is less sure. HSE06 wasn't run in that cell, and its energies at those charges are given the same changes. Any other charge takes the change of the nearest one that was repeated. But the hybrid's state takes 0.00 eV at +3 instead, which is r²SCAN's change for another of its structures or spins.", "As the Fermi level rises through the gap, the defect's charge goes from +1 to 0, then −1, then −2, then −3. (+1/0) lies 0.37 eV above the valence-band top and 5.39 eV below the conduction-band bottom. (0/−1) lies 1.25 eV above the valence-band top and 4.52 eV below the conduction-band bottom. (−1/−2) lies 2.37 eV above the valence-band top and 3.39 eV below the conduction-band bottom. (−2/−3) lies 3.36 eV above the valence-band top and 2.41 eV below the conduction-band bottom.", "Counting from the valence-band top, the study from r²SCAN's energies, in the same gap, has (+1/0) at 0.71 eV; (0/−1) at 1.55 eV; (−1/−2) at 2.60 eV; (−2/−3) at 3.44 eV.", "At a charge of −1, it has 4 N at 1.96 to 2.21 Å, where Si had 4 N at 1.73 Å, and lies 0.4 Å off the site. At a charge of 0, with one unpaired electron and 58% of the atoms' spin on one N and one Au, it has 4 N at 1.94 to 2.13 Å, where Si had 4 N at 1.73 Å, and lies 0.4 Å off the site. At a charge of −2, with one unpaired electron and 70% of the atoms' spin on one Au and one N, it has 4 N at 2.02 to 2.19 Å, where Si had 4 N at 1.73 Å, and lies 0.3 Å off the site. At a charge of +1, with two unpaired electrons and 63% of the atoms' spin on two N and one Au, it has 4 N at 1.93 to 2.13 Å, where Si had 4 N at 1.73 Å, and lies 0.4 Å off the site. At a charge of −3, it has 4 N at 2.01 to 2.40 Å, where Si had 4 N at 1.73 Å, and lies 0.6 Å off the site, and one N atom has moved 0.9 Å away from the defect's site.", "The defect's own relaxation in HSE06 gained 0.11 eV at +3, 0.18 eV at +2, 0.05 eV at +1, 0.04 eV at 0, 0.03 eV at −1, 0.04 eV at −2 and 0.03 eV at −3.", "At a charge of −3 the defect can capture a hole from the valence-band top, which frees 3.36 eV. The atoms then move, by 4.9 amu^½ Å in mass-weighted distance, and give 1.00 eV to phonons, so the emission peaks at 2.35 eV. Of that relaxation, 0.16 eV is the correction for the cell's size, mostly for the ions' polarisation beyond it. The motion and its forces are only those within the cell. By the forces that set off that motion, the phonons' mean energy is 64 meV. That makes the band 0.60 eV wide at half its height in the cold, and 0.65 eV at 300 K. The two states' parabolas cross 1.4 eV up, which is the classical barrier to capture without light. Any error in HSE06's gap passes into these energies. Stiff modes rule the phonons' mean energy, and far softer ones the atoms' motion, so that Huang–Rhys factor can't be trusted. This isn't the light of a transition within Au's own d or f shells, which wasn't calculated. This hybrid's light, as it's calculated here, wasn't checked against measurement.", "Where Au has a partly filled d or f shell, its levels are less sure, since its starting structures and spins come mostly from semilocal functionals, and a hybrid too can misplace such a shell.", "HSE06 often makes so wide a gap too narrow, by a few tenths of an eV or, in the widest, by over 2 eV, so levels may lie further from one edge or both than is given, and one just inside the true gap may be missed.", "The search can miss holes that are trapped on separate anions, and the hybrid was given a further start for them only where its notes say so, on one choice of atoms. So a state with several holes may lie lower than any here, by some tenths of an eV or more, which would move or add levels on the valence band's side."], "on DD-RSH-CAM": ["Our DFT code then relaxed the perfect cell and 14 of the defect's structures in DD-RSH-CAM, on the same lattice. The perfect cell's atoms moved by up to 0.01 Å, which gained 0.00 eV, and the defect's structures were given the same moves beforehand. The valence-band top and the gap of 6.87 eV are DD-RSH-CAM's by our DFT code for the crystal's own cell, whose atoms were relaxed likewise, but on a k-mesh and with its symmetry kept. That hardly changed the gap. DD-RSH-CAM's share of exact exchange falls from 100% at short range to 25% at long range, which is the inverse of the crystal's electronic permittivity, and is half way between at 0.3 Å.", "At each structure's end our DFT code searched for a lower electronic state, with the net spin free. The atoms were held in that search, so it can miss a state that is lower only once they have moved. At a charge of +3 the state that counts is that search's, with opposed moments and no net spin, and lies 0.06 eV below the state with two unpaired electrons from which the search began, which is part of its gain on relaxing. At a charge of +2 the state that counts is that search's, with three unpaired electrons, and lies 0.05 eV below the state with one unpaired electron from which the search began, which is part of its gain on relaxing.", "At a charge of −3 the defect was also relaxed from the structure and spin that it first had in HSE06, which gave no clearly lower state that it holds tightly. At a charge of +1 the defect was also relaxed from this hybrid's state at a charge of 0, with a further hole put on another N nearby, which gave no clearly lower state with that hole trapped. Last, this hybrid relaxed the defect straight from each supplied structure. At +3 that gave the state that counts, whose gain on relaxing is from there.", "With r²SCAN, VASP also relaxed the states that are stable or nearly so in a larger supercell, of 168 atoms whose images lie 13.2 Å apart, and corrected them likewise. That changed their energies by +0.23 eV at +3, 0.00 eV at +1, +0.02 eV at 0, 0.00 eV at −1, −0.01 eV at −2 and +0.04 eV at −3. One more state was run in that cell, but at a charge of +2, a carrier that was held in the first cell didn't stay localised there by our test, which can be too strict, so its energy is less sure. DD-RSH-CAM wasn't run in that cell, and its energies at those charges are given the same changes. Any other charge takes the change of the nearest one that was repeated.", "As the Fermi level rises through the gap, the defect's charge goes from +3 to +1, then 0, then −1, then −2, then −3. (+3/+1) lies 0.28 eV above the valence-band top and 6.59 eV below the conduction-band bottom. It takes more than one electron at once (negative U), and there the charge +2 lies 0.32 eV higher. (+1/0) lies 0.94 eV above the valence-band top and 5.93 eV below the conduction-band bottom. (0/−1) lies 1.72 eV above the valence-band top and 5.15 eV below the conduction-band bottom. (−1/−2) lies 2.86 eV above the valence-band top and 4.01 eV below the conduction-band bottom. (−2/−3) lies 4.11 eV above the valence-band top and 2.76 eV below the conduction-band bottom.", "Counting from the valence-band top, the study from r²SCAN's energies, in HSE06's gap of 5.8 eV, has (+1/0) at 0.71 eV; (0/−1) at 1.55 eV; (−1/−2) at 2.60 eV; (−2/−3) at 3.44 eV. That puts (+1/0) 5.06 eV, (0/−1) 4.21 eV, (−1/−2) 3.16 eV and (−2/−3) 2.33 eV below HSE06's conduction-band bottom.", "At a charge of −1, with two unpaired electrons and 56% of the atoms' spin on one Au and one N, it has 4 N at 2.01 to 2.10 Å, where Si had 4 N at 1.73 Å. At a charge of 0, with three unpaired electrons and 51% of the atoms' spin on one Au and one N, it has 4 N at 1.95 to 2.07 Å, where Si had 4 N at 1.73 Å. At a charge of −2, with one unpaired electron and 72% of the atoms' spin on one Au and one N, it has 4 N at 2.05 to 2.17 Å, where Si had 4 N at 1.73 Å. At a charge of +1, with two unpaired electrons and 68% of the atoms' spin on two N and one Au, it has 4 N at 1.94 to 2.19 Å, where Si had 4 N at 1.73 Å, and lies 0.4 Å off the site. At a charge of −3, it has 3 N at 2.01 to 2.25 Å, where Si had 4 N at 1.73 Å (of which 1 N is now 2.47 Å away), and lies 0.6 Å off the site.", "The defect's own relaxation in DD-RSH-CAM gained 0.32 eV at +3, 0.42 eV at +2, 0.09 eV at +1, 0.02 eV at 0, 0.01 eV at −1, 0.09 eV at −2 and 0.17 eV at −3.", "At a charge of −1 the defect can capture an electron from the conduction-band bottom, which frees 4.01 eV. The atoms then move, by 3.1 amu^½ Å in mass-weighted distance, and give 0.72 eV to phonons, so the emission peaks at 3.29 eV. Of that relaxation, 0.26 eV is the correction for the cell's size, mostly for the ions' polarisation beyond it. The motion and its forces are only those within the cell. By the forces that set off that motion, the phonons' mean energy is 97 meV. That makes the band 0.62 eV wide at half its height in the cold, and 0.64 eV at 300 K. The two states' parabolas cross 3.8 eV up, which is the classical barrier to capture without light. Any error in DD-RSH-CAM's gap passes into these energies. Stiff modes rule the phonons' mean energy, and far softer ones the atoms' motion, so that Huang–Rhys factor can't be trusted. This isn't the light of a transition within Au's own d or f shells, which wasn't calculated. This hybrid's light, as it's calculated here, wasn't checked against measurement.", "Where Au has a partly filled d or f shell, its levels are less sure, since its starting structures and spins come mostly from semilocal functionals, and a hybrid too can misplace such a shell. That near the valence-band top, and at so high a charge, (+3/+1) may not lie in the gap at all, given the error of the correction for the cell's size.", "In the study in r²SCAN, the last hole at a charge of +3 is bound hardly more deeply, if at all, than one that traps itself in the perfect crystal, which gains 0.16 eV with its self-interaction avoided. So it may belong or pass to the host, and that charge may not be stable.", "The search can miss holes that are trapped on separate anions, and the hybrid was given a further start for them only where its notes say so, on one choice of atoms. So a state with several holes may lie lower than any here, by some tenths of an eV or more, which would move or add levels on the valence band's side.", "A further hole began with its spin parallel to the others. "]}, "run_times": ["HSE06 single point, with a search for lower states, in our DFT code (84 atoms): 217 s on 8 vCPUs (AMD EPYC).", "HSE06 relaxation, with a search for lower states, in our DFT code (84 atoms): 79 s on 8 vCPUs (AMD EPYC).", "HSE06 band edges of the host in our DFT code (14 atoms): 9 s on 16 vCPUs (AMD EPYC).", "HSE06 relaxation of the host's own cell in our DFT code (14 atoms): 15 s on 8 vCPUs (AMD EPYC).", "HSE06 band edges of the host in our DFT code (14 atoms): 36 s on 8 vCPUs (Intel Xeon).", "HSE06 relaxation, with a search for lower states, in our DFT code, 2 runs (84 atoms): 28 to 44 s each on one H100.", "HSE06 relaxation, with a search for lower states, in our DFT code, 14 runs (84 atoms): 15 to 45 s each on one H200.", "DD-RSH-CAM single point, with a search for lower states, in our DFT code (84 atoms): 264 s on 8 vCPUs (AMD EPYC).", "DD-RSH-CAM relaxation, with a search for lower states, in our DFT code, 2 runs (84 atoms): 142 to 4,449 s each on 8 vCPUs (AMD EPYC, Intel Xeon).", "DD-RSH-CAM band edges of the host in our DFT code (14 atoms): 12 s on 16 vCPUs (AMD EPYC).", "DD-RSH-CAM relaxation of the host's own cell in our DFT code (14 atoms): 55 s on 8 vCPUs (Intel Xeon).", "DD-RSH-CAM band edges of the host in our DFT code (14 atoms): 49 s on 8 vCPUs (Intel Xeon).", "DD-RSH-CAM relaxation, with a search for lower states, in our DFT code, 11 runs (84 atoms): 33 to 65 s each on one H200.", "DD-RSH-CAM relaxation, with a search for lower states, in our DFT code, 2 runs (84 atoms): 45 to 53 s each on one H100.", "HSE06 single point, with a search for lower states, in our DFT code (84 atoms): 12 s on one H200.", "DD-RSH-CAM single point, with a search for lower states, in our DFT code (84 atoms): 37 s on one H200.", "HSE06 single point of a reference in our DFT code, 2 runs (1 to 2 atoms): 13 to 36 s each on 8 vCPUs (AMD EPYC).", "r²SCAN single point, with a search for lower states, in our DFT code, 6 runs (84 atoms): 31 to 221 s each on 8 vCPUs (AMD EPYC, Intel Xeon).", "r²SCAN single point of a reference in our DFT code, 2 runs (1 to 2 atoms): 3 to 6 s each on 8 vCPUs (AMD EPYC, Intel Xeon).", "G₀W₀ of the host in our DFT code (14 atoms): 8 s on 16 vCPUs (AMD EPYC).", "G₀W₀ of a doped supercell in our DFT code, 2 runs (84 atoms): 48 s each on 16 vCPUs (AMD EPYC)."]}